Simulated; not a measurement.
{"formula": "LuFe4Al8", "space_group": "I4/mmm", "property": "phonon-limited electrical resistivity", "method": {"name": "Harmonic phonons and their coupling to each spin's electrons by linear response in PBEsol, without spin–orbit coupling, and then the Boltzmann equation with the spins held in the ground state's order, whose result our own script scales to the converged plasma energies", "program": "dft", "known_error": "It leaves out magnons and disorder of the spins, and in our tests it gave 0.24 to 0.79 times the measured resistivities of seven magnets that are ordered at 300 K, and Fe's current a polarisation of 21%, against 77% measured in a film (arXiv:2412.20531)."}, "notes": ["The mesh of phonons stands for a supercell 15 Å wide.", "The resistivity that is given without an axis is the inverse of the conductivity's mean over directions, any mean free path is a mean too, and each plasma energy a root mean square.", "Magnons and disorder of the spins are left out. They add to the resistivity and mix the two spins' currents, the more so the nearer the ordering temperature is, which isn't calculated here.", "A magnet's phonons are interpolated plainly, with no correction from the mesh for the Fermi surface, which can put λ a fifth or more off.", "These numbers are for spins that are held in order, which can itself make directions differ. If the real crystal orders only below 300 K, or not at all, then at 300 K its current isn't polarised, and any disordered moments may scatter more than the phonons do.", "It's in PBEsol since we don't run r²SCAN's linear response on magnets.", "The remaining notes are on the crystal's structure and ground state.", "r²SCAN can give a metal moments that are too large, or that the real one lacks, and can choose the wrong order."], "caution": "Some of these results are doubtful; see the notes after them.", "values": {"resistivity_300K_microohm_cm": 22, "resistivity_by_axis_300K_microohm_cm": {"a": 18, "c": 34}, "current_weighted_mean_free_path_300K_nm": 10, "currents_spin_polarisation_towards_the_majority_percent": 40, "largest_size_of_that_polarisation_along_any_direction_percent": 66, "carriers_by_spin": {"majority": {"plasma_energy_eV": 2.6, "states_at_fermi_level_per_eV_per_atom": 0.19, "electron_phonon_coupling_lambda": 0.21, "transport_electron_phonon_coupling": 0.21}, "minority": {"plasma_energy_eV": 2.1, "states_at_fermi_level_per_eV_per_atom": 0.39, "electron_phonon_coupling_lambda": 0.38, "transport_electron_phonon_coupling": 0.33}}}, "structure": {"cell": {"a": 8.656, "c": 4.982}, "sites": [["Lu", "2a", 0, 0, 0], ["Fe", "8f", 0.25, 0.25, 0.25], ["Al", "8i", 0.3401, 0, 0], ["Al", "8j", 0.2797, 0.5, 0]], "relaxed_in": "r²SCAN", "starting_structure": "a measured one from the Crystallography Open Database"}, "ground_state": {"method": "r²SCAN", "program": "dft", "energy_above_hull_meV_per_atom": 0, "magnetic_order": "ferromagnetic"}, "notes_on_the_results": {"notes": ["The values aren't for the structure given, but for the one to which it relaxes again in PBEsol, where its volume is 2.5% smaller. The moments within its atoms' spheres are 33% below the ground state's, and its net moment is 4.90 μB per formula unit, against the ground state's 6.82.", "The current is shared between the spins by Ziman's formula, as if only phonons scattered, and no collision flipped a spin. Its polarisation is then +40% in the mean over directions, and runs from +32% to +66% with the direction.", "Any mean free path isn't scaled to the converged plasma energies, and its convergence wasn't checked. With an eighth of the points on the mesh for the Fermi surface, the resistivity differs by up to 2%. For a spin that carries much of the current, the density of states on the mesh for the Fermi surface is 5% below the converged one, so λ is probably about as much too low. The phonons' own mesh wasn't refined. The phonons were calculated directly at none of the wavevectors that would double the primitive cell, so an instability there could be missed."]}, "run_times": {"this_property": ["PBEsol single point, 2 runs (13 atoms, spin-polarised): 4 s (45 k-points) and 13 s (500 k-points) on 4 vCPUs (AMD EPYC).", "PBEsol relaxation (13 atoms, 256 k-points, spin-polarised, 6 steps): 7 s on 16 vCPUs (AMD EPYC).", "PBEsol DFPT electron–phonon coupling with its ground state and Boltzmann resistivity (13 atoms, 6×6×6 k-mesh, 3×3×3 q-mesh, 18×18×18 fine k- and q-mesh, spin-polarised): 41 min on 60 vCPUs (AMD EPYC).", "Together these used 41 vCPU-hours."]}}